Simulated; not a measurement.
{"formula": "Cs3CePm2S6", "space_group": "C2/m", "property": "effective masses", "method": {"name": "r²SCAN+rVV10 without spin–orbit coupling or phonons, as the bare bands' conductivity masses, averaged over each edge's carriers at 300 K", "program": "Our DFT code and BoltzTraP2 26.3.1", "known_error": "We have no test on magnets or on bands as narrow as its holes', whose masses depend strongly on the functional, and whose real carriers often hop as small polarons."}, "notes": ["A carrier's mass is the harmonic mean over directions.", "The distance to the next band is the least at one k-point, among the states within 0.1 eV of the edge.", "A density-of-states mass is that of one band with both spins which would hold as many carriers.", "Real 4f levels, which are left out, can lie within the gap, and then take the place of a band edge.", "The moments are held in their order, which a real crystal may have lost at 300 K. Another order, even of nearly the same energy, can halve or double a heavy mass.", "Values are capped at 50 mₑ. A heavier mass is only rough, and the interpolation's noise can make it far too light.", "Coordinates of k are in the reciprocal axes of the conventional cell.", "The remaining notes are on the crystal's structure and ground state.", "Pm is calculated as trivalent, with its 4f electrons held in the core, so their moment and levels are left out. Its PAW file is pslibrary's, regenerated with an added f projector that was set by agreement with VASP.", "r²SCAN leaves the 4f electron of trivalent Ce at the Fermi level, which can make an insulator a metal. A partly filled 4f shell has several states in r²SCAN, and a calculation can end in one that is up to 0.1 eV per atom above the lowest.", "Beside the open 4f shell of trivalent Ce, Eu or Yb, the gap in r²SCAN+rVV10 usually opens at the 4f levels, and was 4 to 8 times too narrow in our tests on five oxides.", "r²SCAN+rVV10 can choose the wrong magnetic order, or give one to a crystal that really has none."], "caution": "Some of these results are doubtful; see the notes after them.", "structure": {"cell": {"a": 7.276, "b": 12.603, "c": 8.403, "beta": 106.78}, "sites": [["Cs", "2a", 0, 0, 0], ["Cs", "4g", 0, 0.3337, 0], ["Ce", "2d", 0, 0.5, 0.5], ["Pm", "4h", 0, 0.1667, 0.5], ["S", "4i", 0.2262, 0, 0.6874], ["S", "8j", 0.2307, 0.3318, 0.6876]], "relaxed_in": "r²SCAN+rVV10", "starting_structure": "a calculated one from the Alexandria database"}, "values": {"electron_mass_mₑ": 0.56, "electron_masses_by_direction_mₑ": {"along b": 0.53, "along a": 0.53, "normal to the ab plane": 0.62}, "electron_density_of_states_mass_mₑ": 0.91, "effective_density_of_conduction_states_at_300_K_per_cm3": 2.2e+19, "conduction_bottom_at": "zone-boundary point k = (0, 1, 0)", "distance_to_the_next_conduction_band_of_its_spin_eV": 0.32, "distance_to_the_conduction_bottom_of_the_other_spin_eV": 0.04, "hole_mass_mₑ": "over 50", "hole_masses_by_direction_mₑ": {"at 6° from a": "over 50", "along b": "over 50", "at 6° from the normal to the ab plane": "over 50"}, "hole_density_of_states_mass_mₑ": 19, "effective_density_of_valence_states_at_300_K_per_cm3": 2e+21, "valence_top_at": "Γ", "distance_to_the_next_valence_band_of_its_spin_eV": 1.97, "distance_to_the_valence_top_of_the_other_spin_eV": 1.94}, "ground_state": {"method": "r²SCAN+rVV10", "program": "our DFT code", "energy_above_hull_meV_per_atom": 3, "magnetic_order_without_the_4f_moments_of_Pm": "ferromagnetic", "kind_of_order_is_decided_in_this_method": false}, "notes_on_the_results": {"notes": ["The valence band comes within 0.02 eV of its top at the zone-boundary point k = (0, 1, 0) too.", "Holes, whose edge lies at Γ: 660 mₑ at 6° from a, 720 along b and 1500 at 6° from the normal to the ab plane, with a harmonic mean of 840. Their band comes within 0.02 eV of that edge at the zone-boundary point k = (0, 1, 0), where the gap counts as direct. Their density-of-states mass, that of one band with both spins which would hold as many carriers as all their valleys do, is 18.8 mₑ. At the edge's own wavevector, the next band of its spin lies 1.97 eV lower. Among the states within 0.1 eV of the edge, that vertical distance is no smaller. The other spin's edge lies about 1.94 eV lower.", "The gap of these bands, 0.57 eV, is well under HSE06's, 2.75, so their edges may be other states than the real ones, or have other shapes.", "The conduction band may be cerium's 4f, which r²SCAN misplaces.", "The remaining notes are on the crystal's structure and ground state.", "The magnetic order is undecided, since the lowest states are too close to rank with confidence. The spins lie 7.3 Å or more apart and hardly couple, so they would be paramagnetic at all but the lowest temperatures."]}, "run_times": {"this_property": ["Our DFT code, r²SCAN+rVV10 single point with band energies, 6 runs (12 atoms, 100 k-points, spin-polarised): from 37 s (bands at 55 k-points) to 4.3 min (bands at 320 k-points) on 16 vCPUs (Intel Xeon), summing to 9.7 min.", "BoltzTraP2, band interpolation and Boltzmann transport (12 atoms, 7 bands, 576 irreducible k-points): 36 s on 4 vCPUs (AMD EPYC).", "Together these used 2.6 vCPU-hours."]}}